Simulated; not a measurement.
{"formula": "FeVO4", "space_group": "I-4", "property": "orbital make-up of the electronic states", "method": {"name": "r²SCAN+U (U = 2.5 eV on Fe and 1 eV on V), with Löwdin's projections of the states", "program": "our DFT code", "known_error": "In our tests on eleven compounds of Cr to Ni, VASP's U, which acts on other orbitals than our DFT code's, gave the d states 1 to 9 points more of the valence edge, in one made the lowest empty state another band's, and moved the d states' centre up by up to 0.4 eV and the anion's p down by up to 0.6 in the five where those were compared, while another choice of orbitals often changes a share by 10 to 60% of itself."}, "notes": ["Our DFT code projects the states on free atoms' orbitals, made orthogonal by Löwdin's method, and our own script averages over energy, so counts and shares are approximate.", "A shell's centre is the mean energy of the middle 80% of its filled states, over all its element's atoms, and its marks are the means around their 10% and 90% points. Its count includes its share of the bonds, so a formally empty shell has one too.", "What a shell has below the lowest energy that is counted, as in the 2s bands of N, O and F, is left out, so its count can be short.", "Energies are from the valence-band top, and states are counted down to −12 eV. A shell may have gaps between its marks, so its centre is a mean and needn't be a level. Weight in a distant band can pull a mark far out, and the centre too.", "The U lowers the filled states of the shell that it acts on and raises the empty ones, so these figures depend on its size.", "The shares of the highest filled and the lowest empty state are means over any states that are degenerate with them. Those within 0.3 eV can differ, since a flatter band nearby can outweigh that state.", "The rest of the states lies in shells that aren't named, such as most elements' outer s, or in no orbital, as between the atoms. Most metals' empty p shells aren't projected on, so their neighbours' counts and shares take in part of that weight.", "The remaining notes are on the crystal's structure and ground state.", "In our tests on oxides, the gap in r²SCAN with a U missed measured ones by 0.5 eV on average, and was about as often too wide as too narrow.", "r²SCAN+U can choose the wrong magnetic order, or give one to a crystal that really has none."], "caution": "The crystal's structure or ground state is in some doubt; see the notes after the results.", "structure": {"cell": {"a": 5.646, "c": 8.186}, "sites": [["Fe", "2a", 0, 0, 0], ["V", "2c", 0, 0.5, 0.25], ["O", "8g", 0.0645, 0.2615, 0.1302]], "relaxed_in": "r²SCAN+U (U = 2.5 eV on Fe and 1 eV on V)", "starting_structure": "a calculated one from the Alexandria database"}, "values": {"filled_shells": {"Fe 3d": {"electrons_per_atom": 5.6, "centre_eV": -4.89, "lower_mark_eV": -6.1, "upper_mark_eV": -1.0}, "V 3d": {"electrons_per_atom": 2.9, "centre_eV": -2.93, "lower_mark_eV": -4.6, "upper_mark_eV": -1.5}, "O 2p": {"electrons_per_atom": 4.9, "centre_eV": -1.94, "lower_mark_eV": -4.3, "upper_mark_eV": -0.2}}, "shares_within_0.3_eV_of_the_valence_band_top_percent": {"O 2p": 90, "Fe 3d": 7, "V 3d": 1, "the rest": 2}, "shares_within_0.3_eV_of_the_conduction_band_bottom_percent": {"Fe 3d": 62, "V 3d": 27, "O 2p": 9, "the rest": 2}, "shares_of_the_highest_filled_state_percent": {"O 2p": 83, "Fe 3d": 13, "V 3d": 1, "the rest": 2}, "shares_of_the_lowest_empty_state_percent": {"Fe 3d": 66, "V 3d": 27, "O 2p": 5, "the rest": 2}}, "ground_state": {"method": "r²SCAN+U", "program": "our DFT code", "energy_above_hull_meV_per_atom": 60, "magnetic_order": "antiferromagnetic"}, "notes_on_the_results": {"notes": ["The remaining notes are on the crystal's structure and ground state.", "Another structure of this formula, a measured one (COD 1525160) in space group P-1, lies 60 meV per atom below the crystal."]}, "run_times": {"this_property": ["Our DFT code, r²SCAN+U single point with density of states (12 atoms, 75 k-points, 700-point k-mesh for the density of states, spin-polarised): 78 s on 16 vCPUs (Intel Xeon)."]}}